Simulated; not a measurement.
{"formula": "CoInTiS3", "space_group": "P2_1/m", "property": "dielectric response", "method": {"name": "r²SCAN finite displacements for the vibrations and the Born charges, by forces and Berry phases, and PBEsol+U (U = 3.32 eV on Co) perturbation theory for the electronic permittivity, at 0 K, in its magnetic order", "program": "dft", "known_error": "In our tests on magnetic insulators, nearly all with a U, PBEsol's electronic permittivity on its own structures was typically 17% above the measured one (17 crystals, whose mean errors ran from 5 to 40%), and in CrN, where it stood in as it does here, both permittivities were about 35% above those of one measured film, but no tested crystal was made of layers or chains."}, "notes": ["The indices and the reflectance, at normal incidence, hold well below the gap and above the vibrations, and the polarisability is by Clausius and Mossotti's relation. A single permittivity is a mean over directions, and the single index and the reflectance follow from the mean electronic permittivity. The principal indices are listed lowest first, and the birefringence is their spread.", "Tensors have x along a and y in the plane of a and b, and a Born tensor is that of the atom at its site's listed position, with a row for each direction of the field. An element's sites are numbered in the structure's order.", "The listed frequencies are harmonic, at Γ and transverse, with each degenerate set given once. Stability away from Γ wasn't calculated.", "The remaining notes are on the crystal's structure and ground state.", "A non-collinear magnetic order, of which none was calculated, may be lower.", "r²SCAN's large moments can open a gap in a chalcogenide or pnictide of Fe, Co or Ni that is really a metal, as FeSe is, though a real gap may also be over twice as wide.", "r²SCAN can choose the wrong magnetic order, or give one to a crystal that really has none.", "r²SCAN puts the magnetic metals Cr, Fe and Co too low in energy beside many of their compounds, so this crystal's energy above the hull may be too high."], "caution": "Some of these results are doubtful; see the notes after them.", "structure": {"cell": {"a": 7.755, "b": 3.497, "c": 10.031, "beta": 115.28}, "sites": [["Co", "2e", 0.0627, 0.25, 0.1158], ["In", "2e", 0.3269, 0.25, 0.7814], ["Ti", "2e", 0.7115, 0.25, 0.6643], ["S", "2e", 0.0783, 0.25, 0.3425], ["S", "2e", 0.5457, 0.25, 0.3847], ["S", "2e", 0.7686, 0.25, 0.9173]], "relaxed_in": "r²SCAN", "starting_structure": "a calculated one from the Alexandria database"}, "values": {"static_permittivity": 31.8, "electronic_permittivity": 14.6, "ionic_permittivity": 17.3, "refractive_index": 3.82, "principal_refractive_indices": [3.412, 3.956, 4.051], "birefringence": 0.638, "reflectance_below_the_gap": 0.342, "electronic_polarisability_Å3_per_formula_unit": 24.0, "static_permittivity_tensor": [[30.9, 0, 1.0], [0, 43.9, 0], [1.0, 0, 20.7]], "electronic_permittivity_tensor": [[12.5, 0, 1.7], [0, 16.4, 0], [1.7, 0, 14.8]], "born_charges_e": [{"site": "Co", "mean": 0.0, "tensor": [[0.54, 0, -0.2], [0, -0.81, 0], [-0.34, 0, 0.29]]}, {"site": "In", "mean": 2.41, "tensor": [[3.64, 0, -0.57], [0, 2.3, 0], [-0.69, 0, 1.28]]}, {"site": "Ti", "mean": 4.39, "tensor": [[2.04, 0, 1.1], [0, 6.08, 0], [0.94, 0, 5.03]]}, {"site": "S1", "mean": -2.19, "tensor": [[-2.29, 0, -0.17], [0, -3.17, 0], [0.4, 0, -1.11]]}, {"site": "S2", "mean": -3.13, "tensor": [[-2.55, 0, -0.03], [0, -3.82, 0], [-0.32, 0, -3.0]]}, {"site": "S3", "mean": -1.48, "tensor": [[-1.38, 0, -0.12], [0, -0.57, 0], [0.01, 0, -2.49]]}], "infrared_active_frequencies_cm-1": [39, 47, 80, 107, 112, 190, 199, 240, 248, 287, 289, 297, 319, 337, 377], "permittivity_that_each_adds": [4.65, 2.62, 1.67, 0.04, 1.72, 0.08, 2.9, 1.56, 0.15, 0.03, 0.63, 0.5, 0.26, 0.21, 0.26], "other_optical_frequencies_cm-1": [31, 37, 63, 83, 96, 132, 140, 188, 213, 217, 246, 260, 277, 280, 308, 313, 344, 372], "highest_polar_longitudinal_frequency_cm-1": 392}, "ground_state": {"method": "r²SCAN", "program": "dft", "energy_above_hull_meV_per_atom": 73, "magnetic_order": "antiferromagnetic"}, "notes_on_the_results": {"notes": ["Perturbation theory here doesn't take r²SCAN with spin, so the electronic permittivity is PBEsol+U's, on the same structure. HSE06 gave no electronic permittivity. The response to a field didn't converge with the k-points of our usual mesh, and no finer one was run. So PBEsol stood in for HSE06, with a U of 3.32 eV on Co. In our tests PBEsol+U's value was 8 to 34% above HSE06's in seven magnets, and 81% in one with a narrow gap, so it doesn't compare well with another crystal's in HSE06.", "Light that passes straight through the layers has indices of 3.946 and 4.051, which differ by 0.105.", "For a field straight across the layers the static permittivity is 28.9. Of the 17.3 that the ions add to the mean permittivity, 4.65 comes from the vibration at 39 cm⁻¹ (kinetic energy 63% In, 15% S and 14% Co), 2.90 from that at 199 cm⁻¹ (72% S and 28% Ti) and 2.62 from that at 47 cm⁻¹ (63% In, 18% S and 10% Co). The polar vibrations' mean frequency, weighted by what each adds and taken over inverse squares, is 60 cm⁻¹.", "The lowest optical vibration's kinetic energy is 99% In, and the highest one's 51% S and 42% Ti.", "With so narrow a gap the electronic permittivity can be far off.", "Whether it has a gap depends on its magnetic state, since it is a metal in at least one other that was tried.", "The structure's symmetry forbids piezoelectricity.", "For comparison, the crystal was relaxed again and calculated wholly in PBEsol, with a U of 3.32 eV on Co. Its volume there is 5.4% smaller. Its gap on the k-mesh is then 0.53 eV. That gives a mean electronic permittivity of 16.16 and a static one of 35.2, with the lowest vibration at 33 cm⁻¹. That relaxation, and any run in PBEsol with phonons or Berry phases, count in this record's times, but not in its values.", "A separate calculation in HSE06, on the structure that is given, and free to go on to a finer k-mesh, gave a mean electronic permittivity of 11.29.", "The remaining notes are on the crystal's structure and ground state.", "The crystal's relaxation moved far from the starting structure."]}, "run_times": {"this_property": ["r²SCAN finite-difference Γ-point phonons with their ground state (12 atoms, 160 k-points, spin-polarised): 20 min on 16 vCPUs (Intel Xeon).", "r²SCAN single point with Berry-phase polarisation, 25 runs (12 atoms, 220 k-points, spin-polarised): 15 to 89 s each on 16 vCPUs, summing to 19 min.", "HSE06 single point (12 atoms, 40 k-points, spin-polarised): 2.3 min on 16 vCPUs (Intel Xeon).", "HSE06 DFPT permittivity and Born charges with their ground state (12 atoms, 40 k-points, spin-polarised): 1.7 h on 32 vCPUs (Intel Xeon).", "PBEsol+U single point, 7 runs (12 atoms, spin-polarised): from 11 s (24 k-points, light settings) to 51 s (160 k-points) on 4 vCPUs (Intel Xeon), summing to 2.8 min.", "PBEsol+U single point (12 atoms, 192 k-points, spin-polarised): 25 s on 16 vCPUs (Intel Xeon).", "PBEsol+U search for the lowest filling of the orbitals, 3 runs (12 atoms, 15 k-points, spin-polarised, light settings): 17 to 34 s each on 4 vCPUs (Intel Xeon), summing to 71 s.", "PBEsol+U single point with band energies, 6 runs (12 atoms, 160 k-points, spin-polarised): from 25 s (bands at 11 k-points) to 79 s (bands at 166 k-points) on 16 vCPUs (Intel Xeon), summing to 4.4 min.", "PBEsol+U DFPT permittivity and Born charges with their ground state (12 atoms, 160 k-points, 390-point k-mesh for the density and further k-points of its own for the field's response, spin-polarised): 13 min on 16 vCPUs (Intel Xeon).", "PBEsol+U relaxation, 2 runs (12 atoms, spin-polarised): 26 s (160 k-points, 2 steps) and 44 s (72 k-points, 9 steps) on 16 vCPUs (Intel Xeon).", "PBEsol+U DFPT Γ-point phonons, permittivity and Born charges with their ground state (12 atoms, 160 k-points, 390-point k-mesh for the density and further k-points of its own for the field's response, spin-polarised): 11 min on 16 vCPUs (Intel Xeon).", "Together these used 75 vCPU-hours."]}}